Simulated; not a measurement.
{"material": "GaN with Sc on 25% of the cation sites, as a (0001) film at 0% biaxial strain", "wanted": "its permittivity, stiffness and piezoelectric constants", "series": ["GaN with n Sc on cation sites, in a cell of 48 formula units, as a film at 0% strain: the number n changes", "GaN with 12 Sc on cation sites, in a cell of 48 formula units, as a film: the strain changes"], "method": "Plane-wave PAW DFT in our DFT code, at 0 K, in a neutral periodic cell of 48 formula units, Ga36Sc12N48, with a smooth cutoff centred at 570 eV (510 in HSE06). Structures were searched with the learned potential PET-MAD, and relaxed on the forces of r²SCAN+rVV10. The cations are in one fixed quasi-random arrangement. The film is a bulk cell with no surfaces, whose plane is held at this strain from the same composition's stress-free wurtzite phase (positive is tensile). Its height is free. Values in r²SCAN, PBEsol and LDA are each relaxed again in that functional, on its own lattice. Gaps are between the last filled and the first empty level on four k-points that include Γ, after a search for lower electronic states, and HSE06's are on the r²SCAN+rVV10 structures. Optical permittivities and Born charges are by perturbation theory, on k-points that our DFT code refines. The ions' harmonic response, the stiffness and the Berry phases are by finite differences on a shifted 2×2×2 k-mesh.", "definitions": "Permittivities are relative and at fixed strain, stiffnesses are at fixed field, and piezoelectric constants are the proper ones. All are those of one domain, with no part from moving walls, hopping defects or a change of phase. Axis 3 is c, from a cation to the anion that it bonds along c, and the tensors are averaged about it. d33f = e33/C33 and e31f = e31 − e33·C13/C33 are a clamped film's, kt² = e33²/(e33² + ε₀·ε33·C33), and the sound speed is the longitudinal one at open circuit. Stiffnesses are the slopes of the stress in the strained state, and C13 is that of σ3. The effective polar frequency is that at which one vibration with all the Born charges' strength would give the ions' part of the permittivity. The shifts are means along axis 3, for a field or a strain along it, and linearity is tested only there. Coordinations are Hoppe's effective ones.", "known_errors": ["Mean errors of r²SCAN+rVV10 against measurements at room temperature, with marks that were set beforehand: undoped wurtzites' stiffness, 5% on 15 values (mark 10%); undoped wurtzites' piezoelectric constants, 17% on 6 values (mark 20%); undoped wurtzites' static permittivity, 8% on 5 values (mark 15%); d33 in wurtzite alloys other than AlScN, 57% on 4 values (mark 30%), which misses; their gain in d33, 37% on 6 changes with doping (mark 50%); wurtzites' optical permittivity, 12% on 11 values (mark 10%) and 37% on 5 changes with doping (mark 50%), which misses.", "For GaN alone, the sizes were off by these amounts: static permittivity +0 to +1% (2 values); stiffness −2 to +5% (5 values); optical permittivity +1% (1 value).", "Most alloys' measured values are films' or resonators', and laboratories differ by up to about half, so that error may not all be the method's. Strained films, GaN's piezoelectric constants and hosts other than AlN, GaN and ZnO weren't checked against measurements.", "Against denser k-meshes, in three alloys, the semilocal permittivities, stiffnesses and e33 moved by 0.2% at most, and the shears' e by under 2%.", "In 8 polar cells VASP, along our DFT code's patterns of shifts, differed on average by 12.6% in the ions' part of ε33, 1.2% in e33 and 0.3% in C33.", "In 12 nitride alloys, the standard deviation between two or three quasi-random arrangements was 0 to 8% in e33, 1 to 12% in d33f and 0 to 5% in ε33."], "phases": {"wurtzite": {"static_permittivity_33": {"r²SCAN+rVV10": 12.5, "r²SCAN": 12.57, "PBEsol": 13.21, "LDA": 12.82}, "static_permittivity_11": {"r²SCAN+rVV10": 10.39, "r²SCAN": 10.46, "PBEsol": 10.98, "LDA": 10.66}, "optical_permittivity_33": {"r²SCAN+rVV10": 5.83, "r²SCAN": 5.82, "PBEsol": 6.35, "LDA": 6.23}, "optical_permittivity_11": {"r²SCAN+rVV10": 5.67, "r²SCAN": 5.66, "PBEsol": 6.15, "LDA": 6.04}, "e33_C_per_m2": {"r²SCAN+rVV10": 1.52, "r²SCAN": 1.43, "PBEsol": 1.48, "LDA": 1.58}, "e31_C_per_m2": {"r²SCAN+rVV10": -0.53, "r²SCAN": -0.49, "PBEsol": -0.51, "LDA": -0.56}, "e15_C_per_m2": {"r²SCAN+rVV10": -0.27, "r²SCAN": -0.25, "PBEsol": -0.26, "LDA": -0.29}, "d33f_pm_per_V": {"r²SCAN+rVV10": 5.64, "r²SCAN": 5.31, "PBEsol": 5.77, "LDA": 5.88}, "e31f_C_per_m2": {"r²SCAN+rVV10": -1.21, "r²SCAN": -1.11, "PBEsol": -1.18, "LDA": -1.29}, "thickness_coupling_kt2_percent": {"r²SCAN+rVV10": 7.2, "r²SCAN": 6.4, "PBEsol": 6.8, "LDA": 7.6}, "C33_GPa": {"r²SCAN+rVV10": 269, "r²SCAN": 270, "PBEsol": 256, "LDA": 269}, "C11_GPa": {"r²SCAN+rVV10": 302, "r²SCAN": 300, "PBEsol": 286, "LDA": 303}, "C12_GPa": {"r²SCAN+rVV10": 143, "r²SCAN": 138, "PBEsol": 135, "LDA": 147}, "C13_GPa": {"r²SCAN+rVV10": 121, "r²SCAN": 117, "PBEsol": 116, "LDA": 125}, "C44_GPa": {"r²SCAN+rVV10": 81, "r²SCAN": 82, "PBEsol": 76, "LDA": 79}, "sound_speed_along_c_km_per_s": {"r²SCAN+rVV10": 7.35, "r²SCAN": 7.35, "PBEsol": 7.16, "LDA": 7.27}, "gap_eV": {"r²SCAN+rVV10": 2.83, "r²SCAN": 2.83, "PBEsol": 2.38, "LDA": 2.59, "HSE06": 3.66}, "lattice_constants_A": {"r²SCAN+rVV10": [3.267, 5.192], "r²SCAN": [3.273, 5.206], "PBEsol": [3.268, 5.197], "LDA": [3.239, 5.148]}, "what_explains_them_in_r²SCAN+rVV10": {"c_over_a": 1.589, "mean_u": 0.3835, "least_and_most_buckling_of_a_column_A": [0.47, 0.66], "volume_per_cation_site_A3": 24.0, "density_g_per_cm3": 5.366, "by_element": {"Ga": {"coordination": 4.0, "bond_A": 1.955, "bader_charge_e": 1.65, "born_charge_11_33_e": [2.69, 2.79], "shift_against_N_pm_per_MV_per_cm": 0.26, "shift_against_N_pm_per_percent_of_strain": 0.82}, "Sc": {"coordination": 4.0, "bond_A": 2.075, "bader_charge_e": 1.89, "born_charge_11_33_e": [3.02, 3.3], "shift_against_N_pm_per_MV_per_cm": 0.41, "shift_against_N_pm_per_percent_of_strain": 2.34}, "N": {"coordination": 3.9, "bond_A": 1.978, "bader_charge_e": -1.71, "born_charge_11_33_e": [-2.77, -2.92]}}, "mean_stress_in_the_plane_GPa": 0.0, "effective_polar_frequency_11_33_per_cm": [544, 481], "ions'_part_of_the_permittivity_33": {"linear": 6.67, "between fields of ±1 MV/cm": 6.67}, "with_the_ions_clamped": {"e33_C_per_m2": -0.88, "C33_GPa": 383}, "ions'_part_of_e33_C_per_m2": {"linear": 2.4, "between strains of ±0.5%": 2.4}}}}, "changes": {"from": "GaN with Sc on 25% of the cation sites, stress-free", "the wurtzite phase's static permittivity along c": {"r²SCAN+rVV10": 0.0, "r²SCAN": 0.0, "PBEsol": 0.0, "LDA": 0.0, "methods_agree_on_the_sign": "too close to tell"}, "the wurtzite phase's e33, in C/m²": {"r²SCAN+rVV10": 0.0, "r²SCAN": 0.0, "PBEsol": 0.0, "LDA": 0.0, "methods_agree_on_the_sign": "too close to tell"}, "the wurtzite phase's d33 with its plane clamped, in pm/V": {"r²SCAN+rVV10": 0.0, "r²SCAN": 0.01, "PBEsol": -0.01, "LDA": 0.01, "methods_agree_on_the_sign": "too close to tell"}, "the wurtzite phase's thickness coupling kt², in %": {"r²SCAN+rVV10": 0.0, "r²SCAN": 0.0, "PBEsol": 0.0, "LDA": 0.1, "methods_agree_on_the_sign": "too close to tell"}, "the wurtzite phase's C33, in GPa": {"r²SCAN+rVV10": 0, "r²SCAN": 0, "PBEsol": 0, "LDA": 0, "methods_agree_on_the_sign": "too close to tell"}}, "r²SCAN+rVV10_structure_of_the_wurtzite_phase": {"cell_A": [[9.801, 0.0, 0.0], [0.0, 11.317, 0.0], [0.0, 0.0, 10.384]], "fractional_positions": {"Ga": "0.9989 0.0035 0.9999; 0.1628 0.2514 0.0012; 0.9993 0.1641 0.2512; 0.1626 0.4135 0.2488; 0.9947 0.0009 0.5019; 0.1562 0.2527 0.5012; 0.9956 0.1687 0.7515; 0.1604 0.4166 0.7522; 0.9994 0.4989 0.9993; 0.0016 0.6694 0.2529; 0.1584 0.9181 0.2549; 0.9956 0.4987 0.5028; 0.1583 0.7517 0.5043; 0.9927 0.6648 0.7484; 0.1605 0.9192 0.7481; 0.3306 0.1723 0.2590; 0.5031 0.4108 0.2554; 0.5075 0.2486 0.5010; 0.3331 0.4974 0.0054; 0.5013 0.7486 0.9975; 0.5058 0.9199 0.2546; 0.5083 0.7504 0.5036; 0.5029 0.9144 0.7473; 0.8354 0.2486 0.0004; 0.6689 0.1621 0.2555; 0.6728 0.9979 0.5035; 0.8339 0.2496 0.5030; 0.6738 0.1650 0.7487; 0.8369 0.4168 0.7528; 0.6667 0.5019 0.9987; 0.8369 0.7489 0.0001; 0.8370 0.9186 0.2523; 0.6750 0.5012 0.5042; 0.8340 0.7503 0.5015; 0.6750 0.6702 0.7525; 0.8387 0.9156 0.7494", "Sc": "0.1571 0.7504 0.9936; 0.3300 0.0007 0.0065; 0.5021 0.2538 0.0016; 0.3329 0.9962 0.4852; 0.3286 0.1646 0.7399; 0.5048 0.4183 0.7429; 0.3316 0.6711 0.2464; 0.3290 0.4965 0.4894; 0.3328 0.6677 0.7440; 0.6721 0.9960 0.9946; 0.8356 0.4136 0.2459; 0.6688 0.6699 0.2450", "N": "0.9996 0.0024 0.1893; 0.1634 0.2483 0.1911; 0.9966 0.1646 0.4398; 0.1501 0.4123 0.4354; 0.9978 0.0048 0.6896; 0.1516 0.2554 0.6882; 0.9990 0.1685 0.9404; 0.1655 0.4169 0.9424; 0.0089 0.5070 0.1865; 0.1581 0.7578 0.1928; 0.9976 0.6639 0.4422; 0.1502 0.9126 0.4414; 0.9987 0.5005 0.6914; 0.1525 0.7543 0.6943; 0.9873 0.6574 0.9345; 0.1580 0.9240 0.9353; 0.3316 0.0028 0.2145; 0.5014 0.2451 0.2032; 0.3306 0.1798 0.4494; 0.5142 0.4135 0.4458; 0.3326 0.9872 0.6874; 0.5111 0.2429 0.6891; 0.3260 0.1721 0.9405; 0.5001 0.4266 0.9419; 0.3341 0.4887 0.1990; 0.5001 0.7624 0.1846; 0.3327 0.6781 0.4507; 0.5157 0.9117 0.4414; 0.3226 0.4939 0.6870; 0.5137 0.7513 0.6906; 0.3369 0.6617 0.9489; 0.4973 0.9094 0.9346; 0.6696 0.9996 0.1958; 0.8332 0.2386 0.1884; 0.6708 0.1631 0.4441; 0.8338 0.4145 0.4460; 0.6714 0.9985 0.6939; 0.8339 0.2518 0.6912; 0.6756 0.1696 0.9354; 0.8334 0.4149 0.9445; 0.6586 0.4955 0.1862; 0.8445 0.7564 0.1880; 0.6703 0.6648 0.4450; 0.8346 0.9153 0.4413; 0.6813 0.5076 0.6922; 0.8352 0.7529 0.6891; 0.6699 0.6683 0.9439; 0.8464 0.9101 0.9365"}}, "run_times": ["one phase's search with PET-MAD, and its r²SCAN+rVV10 relaxations in our DFT code, 2 runs (96 atoms): 131 to 198 s each on 4 vCPUs (AMD EPYC).", "one phase's r²SCAN+rVV10 relaxations in our DFT code as a clamped film, with starts and steps from PET-MAD (96 atoms): 145 s on 8 vCPUs (AMD EPYC).", "r²SCAN+rVV10 relaxations and responses to fields and strains, for 1 phase, in our DFT code (96 atoms): 148 s on one H200.", "the phases relaxed again in r²SCAN, in our DFT code, with steps from PET-MAD (96 atoms): 114 s on 8 vCPUs (Intel Xeon).", "r²SCAN relaxations and responses to fields and strains, for 1 phase, in our DFT code (96 atoms): 73 s on one H200.", "the phases relaxed again in PBEsol, in our DFT code, with steps from PET-MAD (96 atoms): 82 s on 8 vCPUs (AMD EPYC).", "PBEsol relaxations and responses to fields and strains, for 1 phase, in our DFT code (96 atoms): 56 s on one H200.", "the phases relaxed again in LDA, in our DFT code, with steps from PET-MAD (96 atoms): 85 s on 8 vCPUs (AMD EPYC).", "LDA relaxations and responses to fields and strains, for 1 phase, in our DFT code (96 atoms): 74 s on one H200.", "HSE06 single points in our DFT code, with a search for lower electronic states (96 atoms): 17 s on one H200."]}